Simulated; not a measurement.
{"pair": "Cs–Tl", "atomic_numbers": [55, 81], "series": ["Short-range repulsion between Cs and another atom", "Short-range repulsion between Tl and another atom"], "about": "The energy of two neutral atoms as they're pushed together, over that of the separate atoms in the same method. It sets how an ion scatters and slows in plasma etching, sputtering and implantation. Each value is that of the lowest electronic state found with the nuclei at rest. A real collision can be too fast to stay in that state, and can eject electrons, and in a solid the neighbours change the last few eV.", "method": "All-electron calculations in PySCF, spin-unrestricted, with scalar relativity (spin-free X2C), Gaussian nuclei, density fitting and no spin–orbit coupling. The basis is Dyall's uncontracted all-electron triple-zeta one, to which we added even-tempered diffuse functions, and d and f functions in its gaps. It has no counterpoise correction. Of the functionals, r²SCAN is the main one, and only ωB97M-V has a term for dispersion.", "search": "At each distance r²SCAN searched the spins and the numbers of filled σ, π, δ and φ orbitals, in the like double-zeta basis, with real orbitals and the symmetry C2v. It moved one electron at a time, tried the neighbouring distances' configurations and orbitals, and tried opposite spins on the two atoms. The other methods ranked up to twelve of its configurations within 2 eV of its lowest, in that basis. Its own lowest few and each of theirs were then run in the triple-zeta basis, where each method gives its lowest. They all start from r²SCAN's orbitals, so they can miss a state that it puts higher or lacks, as where Hartree–Fock would part the two spins further, or slide into another of the same symmetry. No solution's stability was tested, so one may be a saddle point, and too high. For each free atom, up to eight within 2 eV were run in every method. A d-block atom was also run from every high-spin filling of its s and d orbitals, and of their hybrids. Under about 100 eV, Hartree–Fock then made a like search of its own for the pair, and gives the lower of its two results. MP2 and CCSD(T) weren't run on that search's states.", "correlated_methods": "CCSD(T) is unrestricted MP2 in the triple-zeta basis, plus the difference between CCSD(T) and MP2 in the double-zeta one, without its highest empty orbitals. For the pair it's the lowest over the configurations that are lowest in r²SCAN, ωB97M-V or MP2. A run with an amplitude over 0.6 has broken down, and isn't counted, for the pair or for an atom. CCSD(T) also needs the same Hartree–Fock determinant in both bases. So under 100 eV it isn't given where a jump in the difference between their MP2 correlation energies suggests otherwise, as at about 0.2% of points. MP2 and CCSD(T) correlate the outer 22 of the 136 electrons, and are given only at distances where a gap still lies between those and the rest. In MP2 tests of four heavy pairs that freeze shallow shells, that raised the repulsion by up to 4% at 20 to 110 eV, and by up to 16% at a few eV.", "formulas": "ZBL, Kr–C and Molière aren't calculations of this pair. They're the general screened Coulomb formulas that simulators of sputtering and implantation use, with the last two on Firsov's screening length, as in SDTrimSP's manual (Mutzke et al., report IPP 2019-02).", "numerical_checks": "A sample of 89 pairs was searched again, about twice as widely. Atoms with open d shells are the hardest to search, and there is one such atom in 39 of those pairs, and two in 14. Of the sample's 1845 distances, the second search was over 0.05 eV lower at 5 (at worst by 0.08 eV, for Mg–La at 2.2 Å, or 4% of its energy of 2.11 eV), and the first at 4 (at worst by 0.12 eV, for Br–Zr at 2 Å, or 7.1% of its energy of -1.67 eV). At 24 test geometries of 12 pairs, a much finer grid, exact integrals on the same density, and dropping fewer nearly dependent functions each moved r²SCAN's repulsion by at most 0.004 eV, and at most 0.7%.", "lab_check": "This sort of pair hasn't been checked against measurements, which we have only for pairs of noble gases. Pairs of noble gases missed our check against 26 curves of 14 pairs, which were fitted to the scattering of fast beams between 1954 and 1974, and mostly come from one review (Leonas, Sov. Phys. Usp. 15, 266 (1973)). At the middles of those curves, from 0.4 to 78 eV, r²SCAN's closest approach is off by a mean 5.4% (the mark was 5%, the signed mean is +3.7% and the worst 13%), CCSD(T)'s by 5.4% and the ZBL formula's by 9.7%. In its changes between pairs, of a mean 0.61 Å, r²SCAN is off by 21% (the mark was a third), with the right sign in 219 of the 222 over 0.1 Å.", "doubts": ["All the methods lack spin–orbit coupling, which is strong in Tl. In rough tests of six pairs with W, Pt, Pb or Bi (smeared r²SCAN without spin, in the double-zeta basis), it raised the repulsion by 8 to 48% at 2 to 5 eV, and moved it by up to 5% near 35 eV, and by at most 0.6% over 200 eV. So the last few eV are probably too low, and the free atom's spin needn't be the real one's."], "free_atoms_in_r²SCAN": {"Cs": {"spin": 1, "highest_filled_level_eV": -2.32}, "Tl": {"spin": 1, "highest_filled_level_eV": -2.89}}, "energies_eV": [{"distance_Å": 0.4, "r²SCAN": 9327.1, "LDA": 9303.1, "PBE0": 9321.9, "ωB97M-V": 9327.0, "Hartree–Fock": 9342.5, "ZBL": 10369.7, "Kr–C": 8879.7, "Molière": 10850.2}, {"distance_Å": 0.45, "r²SCAN": 6554.2, "LDA": 6534.1, "PBE0": 6550.7, "ωB97M-V": 6555.1, "Hartree–Fock": 6570.5, "MP2": 6563.9, "CCSD(T)": 6565.5, "ZBL": 7286.4, "Kr–C": 6151.3, "Molière": 7803.4}, {"distance_Å": 0.5, "r²SCAN": 4766.3, "LDA": 4748.8, "PBE0": 4764.0, "ωB97M-V": 4768.0, "Hartree–Fock": 4784.0, "MP2": 4777.4, "CCSD(T)": 4779.1, "ZBL": 5238.0, "Kr–C": 4359.0, "Molière": 5695.5}, {"distance_Å": 0.6, "r²SCAN": 2669.1, "LDA": 2654.0, "PBE0": 2668.6, "ωB97M-V": 2672.3, "Hartree–Fock": 2693.2, "MP2": 2680.2, "CCSD(T)": 2684.4, "ZBL": 2853.7, "Kr–C": 2308.9, "Molière": 3131.4}, {"distance_Å": 0.7, "r²SCAN": 1555.1, "LDA": 1542.8, "PBE0": 1554.9, "ωB97M-V": 1557.7, "Hartree–Fock": 1575.3, "MP2": 1563.4, "CCSD(T)": 1567.0, "ZBL": 1639.3, "Kr–C": 1289.5, "Molière": 1773.7}, {"distance_Å": 0.8, "r²SCAN": 954.5, "LDA": 944.3, "PBE0": 954.2, "ωB97M-V": 956.8, "Hartree–Fock": 971.5, "MP2": 962.0, "CCSD(T)": 964.0, "ZBL": 979.9, "Kr–C": 747.4, "Molière": 1026.1}, {"distance_Å": 0.9, "r²SCAN": 601.7, "LDA": 593.6, "PBE0": 601.2, "ωB97M-V": 603.0, "Hartree–Fock": 614.7, "MP2": 607.0, "CCSD(T)": 608.6, "ZBL": 604.8, "Kr–C": 444.9, "Molière": 603.1}, {"distance_Å": 1.0, "r²SCAN": 382.8, "LDA": 376.7, "PBE0": 382.5, "ωB97M-V": 384.0, "Hartree–Fock": 392.7, "MP2": 386.9, "CCSD(T)": 388.1, "ZBL": 383.5, "Kr–C": 269.9, "Molière": 358.9}, {"distance_Å": 1.1, "r²SCAN": 247.6, "LDA": 243.0, "PBE0": 247.4, "ωB97M-V": 248.4, "Hartree–Fock": 254.7, "MP2": 250.5, "CCSD(T)": 251.3, "ZBL": 249.1, "Kr–C": 166.1, "Molière": 215.8}, {"distance_Å": 1.2, "r²SCAN": 163.5, "LDA": 159.9, "PBE0": 163.4, "ωB97M-V": 164.1, "Hartree–Fock": 168.8, "MP2": 165.4, "CCSD(T)": 166.1, "ZBL": 165.3, "Kr–C": 103.4, "Molière": 130.8}, {"distance_Å": 1.3, "r²SCAN": 110.2, "LDA": 107.4, "PBE0": 110.2, "ωB97M-V": 110.7, "Hartree–Fock": 114.5, "MP2": 111.5, "CCSD(T)": 112.1, "ZBL": 111.8, "Kr–C": 64.88, "Molière": 79.83}, {"distance_Å": 1.4, "r²SCAN": 75.61, "LDA": 73.34, "PBE0": 75.63, "ωB97M-V": 76.06, "Hartree–Fock": 79.2, "MP2": 76.54, "CCSD(T)": 77.1, "ZBL": 77.03, "Kr–C": 41.0, "Molière": 49.02}, {"distance_Å": 1.5, "r²SCAN": 52.58, "LDA": 50.68, "PBE0": 52.64, "ωB97M-V": 52.99, "Hartree–Fock": 55.74, "MP2": 53.27, "CCSD(T)": 53.81, "ZBL": 53.89, "Kr–C": 26.06, "Molière": 30.25}, {"distance_Å": 1.6, "r²SCAN": 36.92, "LDA": 35.32, "PBE0": 37.03, "ωB97M-V": 37.31, "Hartree–Fock": 39.78, "MP2": 37.48, "CCSD(T)": 37.99, "ZBL": 38.24, "Kr–C": 16.64, "Molière": 18.75}, {"distance_Å": 1.8, "r²SCAN": 18.53, "LDA": 17.37, "PBE0": 18.69, "ωB97M-V": 18.89, "Hartree–Fock": 20.95, "MP2": 18.99, "CCSD(T)": 19.42, "ZBL": 19.95, "Kr–C": 6.869, "Molière": 7.289}, {"distance_Å": 2.0, "r²SCAN": 9.341, "LDA": 8.482, "PBE0": 9.53, "ωB97M-V": 9.668, "Hartree–Fock": 11.38, "MP2": 9.75, "CCSD(T)": 10.09, "ZBL": 10.81, "Kr–C": 2.872, "Molière": 2.869}, {"distance_Å": 2.2, "r²SCAN": 4.567, "LDA": 3.936, "PBE0": 4.761, "ωB97M-V": 4.85, "Hartree–Fock": 6.256, "MP2": 4.925, "CCSD(T)": 5.202, "ZBL": 6.029, "Kr–C": 1.213, "Molière": 1.14}, {"distance_Å": 2.4, "r²SCAN": 2.026, "LDA": 1.57, "PBE0": 2.218, "ωB97M-V": 2.264, "Hartree–Fock": 3.409, "MP2": 2.335, "CCSD(T)": 2.559, "ZBL": 3.432, "Kr–C": 0.517, "Molière": 0.457}, {"distance_Å": 2.6, "r²SCAN": 0.676, "LDA": 0.357, "PBE0": 0.863, "ωB97M-V": 0.874, "Hartree–Fock": 1.799, "MP2": 0.946, "CCSD(T)": 1.125, "ZBL": 1.983, "Kr–C": 0.222, "Molière": 0.184}, {"distance_Å": 2.8, "r²SCAN": -0.016, "LDA": -0.228, "PBE0": 0.169, "ωB97M-V": 0.154, "Hartree–Fock": 0.898, "MP2": 0.232, "CCSD(T)": 0.373, "ZBL": 1.159, "Kr–C": 0.096, "Molière": 0.075}, {"distance_Å": 3.0, "r²SCAN": -0.336, "LDA": -0.464, "PBE0": -0.153, "ωB97M-V": -0.181, "Hartree–Fock": 0.415, "MP2": -0.096, "CCSD(T)": 0.013, "ZBL": 0.684, "Kr–C": 0.041, "Molière": 0.031}], "closest_approach": {"about": "The turning point of a head-on collision with that energy in the centre-of-mass frame, by interpolating each method's energies.", "values": [{"energy_eV": 1, "distance_Å": {"r²SCAN": 2.539, "LDA": 2.477, "PBE0": 2.573, "ωB97M-V": 2.576, "Hartree–Fock": 2.77, "MP2": 2.589, "CCSD(T)": 2.625, "ZBL": 2.856, "Kr–C": 2.245, "Molière": 2.229}, "formulas'_errors_in_%_of_r²SCAN's_distance": {"ZBL": 12.5, "Kr–C": -11.6, "Molière": -12.2}, "of_the_methods_but_Hartree–Fock": {"spread_in_%_of_r²SCAN's_distance": 5.8, "against_ZBL": "all stop the atoms closer together"}}, {"energy_eV": 3, "distance_Å": {"r²SCAN": 2.308, "LDA": 2.264, "PBE0": 2.324, "ωB97M-V": 2.33, "Hartree–Fock": 2.441, "MP2": 2.336, "CCSD(T)": 2.357, "ZBL": 2.449, "Kr–C": 1.99, "Molière": 1.99}, "formulas'_errors_in_%_of_r²SCAN's_distance": {"ZBL": 6.1, "Kr–C": -13.8, "Molière": -13.8}, "of_the_methods_but_Hartree–Fock": {"spread_in_%_of_r²SCAN's_distance": 4.0, "against_ZBL": "all stop the atoms closer together"}}, {"energy_eV": 10, "distance_Å": {"r²SCAN": 1.98, "LDA": 1.955, "PBE0": 1.986, "ωB97M-V": 1.99, "Hartree–Fock": 2.043, "MP2": 1.992, "CCSD(T)": 2.003, "ZBL": 2.026, "Kr–C": 1.715, "Molière": 1.733}, "formulas'_errors_in_%_of_r²SCAN's_distance": {"ZBL": 2.3, "Kr–C": -13.4, "Molière": -12.5}, "of_the_methods_but_Hartree–Fock": {"spread_in_%_of_r²SCAN's_distance": 2.4, "against_ZBL": "all stop the atoms closer together"}}, {"energy_eV": 30, "distance_Å": {"r²SCAN": 1.66, "LDA": 1.646, "PBE0": 1.661, "ωB97M-V": 1.663, "Hartree–Fock": 1.686, "MP2": 1.665, "CCSD(T)": 1.669, "ZBL": 1.673, "Kr–C": 1.469, "Molière": 1.502}, "formulas'_errors_in_%_of_r²SCAN's_distance": {"ZBL": 0.8, "Kr–C": -11.5, "Molière": -9.5}, "of_the_methods_but_Hartree–Fock": {"spread_in_%_of_r²SCAN's_distance": 1.4, "against_ZBL": "all stop the atoms closer together"}}, {"energy_eV": 100, "distance_Å": {"r²SCAN": 1.325, "LDA": 1.318, "PBE0": 1.325, "ωB97M-V": 1.327, "Hartree–Fock": 1.336, "MP2": 1.329, "CCSD(T)": 1.33, "ZBL": 1.33, "Kr–C": 1.207, "Molière": 1.254}, "formulas'_errors_in_%_of_r²SCAN's_distance": {"ZBL": 0.3, "Kr–C": -8.9, "Molière": -5.4}, "of_the_methods_but_Hartree–Fock": {"spread_in_%_of_r²SCAN's_distance": 0.9, "against_ZBL": "they disagree on the sign"}}, {"energy_eV": 300, "distance_Å": {"r²SCAN": 1.055, "LDA": 1.051, "PBE0": 1.055, "ωB97M-V": 1.056, "Hartree–Fock": 1.062, "MP2": 1.058, "CCSD(T)": 1.059, "ZBL": 1.056, "Kr–C": 0.979, "Molière": 1.035}, "formulas'_errors_in_%_of_r²SCAN's_distance": {"ZBL": 0.1, "Kr–C": -7.3, "Molière": -1.9}, "of_the_methods_but_Hartree–Fock": {"spread_in_%_of_r²SCAN's_distance": 0.7, "against_ZBL": "they disagree on the sign"}}, {"energy_eV": 1000, "distance_Å": {"r²SCAN": 0.79, "LDA": 0.788, "PBE0": 0.79, "ωB97M-V": 0.791, "Hartree–Fock": 0.794, "MP2": 0.792, "CCSD(T)": 0.792, "ZBL": 0.796, "Kr–C": 0.746, "Molière": 0.805}, "formulas'_errors_in_%_of_r²SCAN's_distance": {"ZBL": 0.7, "Kr–C": -5.6, "Molière": 1.8}, "of_the_methods_but_Hartree–Fock": {"spread_in_%_of_r²SCAN's_distance": 0.5, "against_ZBL": "all stop the atoms closer together"}}, {"energy_eV": 3000, "distance_Å": {"r²SCAN": 0.579, "LDA": 0.578, "PBE0": 0.579, "ωB97M-V": 0.579, "Hartree–Fock": 0.581, "MP2": 0.58, "CCSD(T)": 0.58, "ZBL": 0.591, "Kr–C": 0.558, "Molière": 0.607}, "formulas'_errors_in_%_of_r²SCAN's_distance": {"ZBL": 2.1, "Kr–C": -3.7, "Molière": 4.9}, "of_the_methods_but_Hartree–Fock": {"spread_in_%_of_r²SCAN's_distance": 0.3, "against_ZBL": "all stop the atoms closer together"}}]}, "momentum_transfer_cross_section": {"about": "The classical scattering integral of 1 − cos θ over the impact area, at that energy in the centre-of-mass frame, by our own quadrature. A calculated curve counts only where it's positive, so the pair's attraction is left out. The nuclear stopping is the energy that the moving atom loses to one at rest, integrated over the impact area, and so is that area times half its loss in a head-on collision. It's for the elements' mean masses, and leaves out electronic stopping.", "values": [{"energy_eV": 100, "area_Å²": {"r²SCAN": 6.34, "LDA": 6.26, "PBE0": 6.33, "ωB97M-V": 6.35, "Hartree–Fock": 6.45, "MP2": 6.36, "CCSD(T)": 6.38, "ZBL": 6.35, "Kr–C": 5.14, "Molière": 5.49}, "formulas'_errors_in_%_of_r²SCAN's_area": {"ZBL": 0.3, "Kr–C": -18.9, "Molière": -13.4}, "nuclear_stopping": {"Cs on Tl": {"energy_in_the_laboratory_eV": 165, "eV_Å²": {"r²SCAN": 499.0, "ZBL": 501.0}}, "Tl on Cs": {"energy_in_the_laboratory_eV": 254, "eV_Å²": {"r²SCAN": 768.0, "ZBL": 770.0}}}}, {"energy_eV": 300, "area_Å²": {"r²SCAN": 4.07, "LDA": 4.04, "PBE0": 4.07, "ωB97M-V": 4.07, "Hartree–Fock": 4.11, "MP2": 4.09, "CCSD(T)": 4.09, "ZBL": 4.07, "Kr–C": 3.46, "Molière": 3.82}, "formulas'_errors_in_%_of_r²SCAN's_area": {"ZBL": 0.1, "Kr–C": -15.0, "Molière": -6.2}, "nuclear_stopping": {"Cs on Tl": {"energy_in_the_laboratory_eV": 495, "eV_Å²": {"r²SCAN": 962.0, "ZBL": 963.0}}, "Tl on Cs": {"energy_in_the_laboratory_eV": 761, "eV_Å²": {"r²SCAN": 1480.0, "ZBL": 1480.0}}}}, {"energy_eV": 1000, "area_Å²": {"r²SCAN": 2.36, "LDA": 2.35, "PBE0": 2.36, "ωB97M-V": 2.37, "Hartree–Fock": 2.39, "MP2": 2.37, "CCSD(T)": 2.38, "ZBL": 2.37, "Kr–C": 2.08, "Molière": 2.38}, "formulas'_errors_in_%_of_r²SCAN's_area": {"ZBL": 0.4, "Kr–C": -12.2, "Molière": 0.9}, "nuclear_stopping": {"Cs on Tl": {"energy_in_the_laboratory_eV": 1650, "eV_Å²": {"r²SCAN": 1860.0, "ZBL": 1870.0}}, "Tl on Cs": {"energy_in_the_laboratory_eV": 2538, "eV_Å²": {"r²SCAN": 2870.0, "ZBL": 2880.0}}}}, {"energy_eV": 3000, "area_Å²": {"r²SCAN": 1.32, "LDA": 1.31, "PBE0": 1.32, "ωB97M-V": 1.32, "Hartree–Fock": 1.32, "MP2": 1.32, "CCSD(T)": 1.32, "ZBL": 1.35, "Kr–C": 1.2, "Molière": 1.42}, "formulas'_errors_in_%_of_r²SCAN's_area": {"ZBL": 3.0, "Kr–C": -8.7, "Molière": 7.9}, "nuclear_stopping": {"Cs on Tl": {"energy_in_the_laboratory_eV": 4951, "eV_Å²": {"r²SCAN": 3110.0, "ZBL": 3200.0}}, "Tl on Cs": {"energy_in_the_laboratory_eV": 7613, "eV_Å²": {"r²SCAN": 4780.0, "ZBL": 4930.0}}}}]}, "convergence_with_the_basis": [{"distance_Å": 0.6, "r²SCAN_eV": {"double_zeta": 2726.5, "triple_zeta": 2669.1, "quadruple_zeta": 2654.7}, "triple_over_quadruple_in_%": 0.5}, {"distance_Å": 1.1, "r²SCAN_eV": {"double_zeta": 254.0, "triple_zeta": 247.6, "quadruple_zeta": 246.4}, "triple_over_quadruple_in_%": 0.5}, {"distance_Å": 1.6, "r²SCAN_eV": {"double_zeta": 37.57, "triple_zeta": 36.92, "quadruple_zeta": 36.61}, "triple_over_quadruple_in_%": 0.9}, {"distance_Å": 2.4, "r²SCAN_eV": {"double_zeta": 2.104, "triple_zeta": 2.026, "quadruple_zeta": 1.987}, "triple_over_quadruple_in_%": 2.0}], "against_VASP": {"about": "How close VASP's PAW files can come. These are other runs than those above: r²SCAN without spin and with Fermi smearing of 0.3 eV, for the pair and its atoms, so that both codes treat spin and occupations alike. The values are free energies. VASP had its PBE-made files, a cubic box of 11 Å and the stated cutoff. Its error is against PySCF with all electrons, and includes those of its frozen cores, its overlapping spheres, its cutoff and its box, and that of PySCF's basis. The box's reached 3.5% in tests with Cs, at 3 eV. VASP's error is given as a percentage only where the all-electron repulsion is over 3 eV. A null is a run that didn't converge or finish, as VASP's may not where its spheres overlap far.", "values": [{"distance_Å": 1.1, "all_electrons_eV": 248.1, "VASP_eV": {"Cs_sv and Tl at 400 eV": 147.0, "Cs_sv and Tl_d at 400 eV": 249.0, "Cs_sv_GW and Tl_sv_GW at 900 eV": 273.4}, "error_in_%": {"Cs_sv and Tl at 400 eV": -40.8, "Cs_sv and Tl_d at 400 eV": 0.4, "Cs_sv_GW and Tl_sv_GW at 900 eV": 10.2}}, {"distance_Å": 1.2, "all_electrons_eV": 164.0, "VASP_eV": {"Cs_sv and Tl at 400 eV": 120.3, "Cs_sv and Tl_d at 400 eV": 177.8, "Cs_sv_GW and Tl_sv_GW at 900 eV": 196.5}, "error_in_%": {"Cs_sv and Tl at 400 eV": -26.6, "Cs_sv and Tl_d at 400 eV": 8.4, "Cs_sv_GW and Tl_sv_GW at 900 eV": 19.8}}, {"distance_Å": 1.3, "all_electrons_eV": 110.7, "VASP_eV": {"Cs_sv and Tl at 400 eV": 97.52, "Cs_sv and Tl_d at 400 eV": 125.5, "Cs_sv_GW and Tl_sv_GW at 900 eV": 139.0}, "error_in_%": {"Cs_sv and Tl at 400 eV": -11.9, "Cs_sv and Tl_d at 400 eV": 13.4, "Cs_sv_GW and Tl_sv_GW at 900 eV": 25.5}}, {"distance_Å": 1.4, "all_electrons_eV": 76.17, "VASP_eV": {"Cs_sv and Tl at 400 eV": 77.76, "Cs_sv and Tl_d at 400 eV": 87.69, "Cs_sv_GW and Tl_sv_GW at 900 eV": 96.05}, "error_in_%": {"Cs_sv and Tl at 400 eV": 2.1, "Cs_sv and Tl_d at 400 eV": 15.1, "Cs_sv_GW and Tl_sv_GW at 900 eV": 26.1}}, {"distance_Å": 1.5, "all_electrons_eV": 53.13, "VASP_eV": {"Cs_sv and Tl at 400 eV": 60.78, "Cs_sv and Tl_d at 400 eV": 60.83, "Cs_sv_GW and Tl_sv_GW at 900 eV": 65.17}, "error_in_%": {"Cs_sv and Tl at 400 eV": 14.4, "Cs_sv and Tl_d at 400 eV": 14.5, "Cs_sv_GW and Tl_sv_GW at 900 eV": 22.7}}, {"distance_Å": 1.6, "all_electrons_eV": 37.46, "VASP_eV": {"Cs_sv and Tl at 400 eV": 46.55, "Cs_sv and Tl_d at 400 eV": 42.17, "Cs_sv_GW and Tl_sv_GW at 900 eV": 43.89}, "error_in_%": {"Cs_sv and Tl at 400 eV": 24.3, "Cs_sv and Tl_d at 400 eV": 12.6, "Cs_sv_GW and Tl_sv_GW at 900 eV": 17.2}}, {"distance_Å": 1.8, "all_electrons_eV": 19.03, "VASP_eV": {"Cs_sv and Tl at 400 eV": 25.82, "Cs_sv and Tl_d at 400 eV": 20.68, "Cs_sv_GW and Tl_sv_GW at 900 eV": 20.52}, "error_in_%": {"Cs_sv and Tl at 400 eV": 35.6, "Cs_sv and Tl_d at 400 eV": 8.6, "Cs_sv_GW and Tl_sv_GW at 900 eV": 7.8}}, {"distance_Å": 2.0, "all_electrons_eV": 9.819, "VASP_eV": {"Cs_sv and Tl at 400 eV": 13.53, "Cs_sv and Tl_d at 400 eV": 10.48, "Cs_sv_GW and Tl_sv_GW at 900 eV": 10.22}, "error_in_%": {"Cs_sv and Tl at 400 eV": 37.8, "Cs_sv and Tl_d at 400 eV": 6.7, "Cs_sv_GW and Tl_sv_GW at 900 eV": 4.1}}, {"distance_Å": 2.2, "all_electrons_eV": 5.028, "VASP_eV": {"Cs_sv and Tl at 400 eV": 6.805, "Cs_sv and Tl_d at 400 eV": 5.36, "Cs_sv_GW and Tl_sv_GW at 900 eV": 5.207}, "error_in_%": {"Cs_sv and Tl at 400 eV": 35.3, "Cs_sv and Tl_d at 400 eV": 6.6, "Cs_sv_GW and Tl_sv_GW at 900 eV": 3.6}}, {"distance_Å": 2.4, "all_electrons_eV": 2.469, "VASP_eV": {"Cs_sv and Tl at 400 eV": 3.268, "Cs_sv and Tl_d at 400 eV": 2.684, "Cs_sv_GW and Tl_sv_GW at 900 eV": 2.6}}]}, "run_times": ["a free atom's levels in PySCF, in r²SCAN and then Hartree–Fock, to choose its frozen core, 2 runs (1 atoms): 6 to 9 s each on 16 vCPUs (AMD EPYC).", "all-electron runs of a free atom in PySCF: a search of its configurations in r²SCAN, and then LDA, PBE0, ωB97M-V, Hartree–Fock, MP2 and CCSD(T), 2 runs (1 atoms): 43 to 54 s each on 16 vCPUs (AMD EPYC).", "all-electron runs of the pair at each distance in PySCF: a search of its configurations in r²SCAN, and then LDA, PBE0, ωB97M-V, Hartree–Fock, MP2 and CCSD(T) (2 atoms): 10,992 s on 32 vCPUs (AMD EPYC).", "a search of the pair's configurations, in all-electron Hartree–Fock in PySCF (2 atoms): 8,212 s on 32 vCPUs (AMD EPYC).", "all-electron r²SCAN single points without spin in PySCF, of the pair and its atoms (2 atoms): 358 s on 16 vCPUs (AMD EPYC)."]}